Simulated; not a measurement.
{"formula": "BeSnSb2", "space_group": "I-42d", "property": "second-order optical susceptibility", "method": {"name": "r²SCAN perturbation theory to third order, for the electrons at low frequency with the ions held, on the structure from r²SCAN+rVV10", "program": "The DFT code, with our own scripts for the figures over directions", "known_error": "The error of these figures isn't known, since our tests against measurement counted no such run."}, "notes": ["The response has local fields but no excitons, and keeps r²SCAN's own gap, which is about 0.3 eV on its k-mesh, though a mesh can miss the band edges.", "A direction in square brackets is a lattice vector's.", "The remaining notes are on the crystal's structure and ground state.", "With spin–orbit coupling a gap in r²SCAN+rVV10 is usually too narrow, so it needn't be nearer the real one than the gap without."], "caution": "Some of these results are doubtful; see the notes after them.", "structure": {"cell": {"a": 6.052, "c": 12.144}, "sites": [["Be", "4a", 0, 0, 0], ["Sn", "4b", 0, 0, 0.5], ["Sb", "8d", 0.1979, 0.25, 0.125]], "relaxed_in": "r²SCAN+rVV10", "starting_structure": "a calculated one, made by putting other elements into a structure from the Materials Project or the Crystallography Open Database and relaxing it with the learned potential PET-OMat"}, "values": {"powder_d_pm_per_V": null, "largest_d_with_pump_and_harmonic_polarised_alike_pm_per_V": null}, "ground_state": {"method": "r²SCAN+rVV10", "program": "dft", "energy_above_hull_meV_per_atom": 0, "magnetic_order": "none"}, "notes_on_the_results": {"notes": ["This run failed a check, so its figures are only in these notes, as calculated, and aren't given as values. In r²SCAN+rVV10 the gap is only 0.23 eV, which is too small for us to rely on a response of third order. In r²SCAN+rVV10 the least direct gap is only 0.45 eV, which is too small for us to rely on a response of third order.", "d = χ⁽²⁾/2 in pm/V, with x, y and z along a, b and c: d₁₄ = +88.6, and symmetry gives the rest.", "Kurtz and Perry's root mean square over orientations, as for a powder, is 74.9 pm/V. With the pump and its harmonic polarised alike, d reaches 102 pm/V, along [221].", "The electrons' refractive index at low frequency is 3.796 for light polarised across c and 3.636 along it. Miller's ratio, the powder's d over the cube of the mean susceptibility of 13.0, is 0.034 pm/V.", "The k-points, the basis and the real-space grids leave an error of up to about 10% of the largest entry of χ⁽²⁾. That is the program's own bound, whose part from the k-points was 2 to 25 times the true error in our tests.", "Spin–orbit coupling, which this response leaves out, closes the crystal's calculated gap, and if it closes the real one these values don't hold.", "The remaining notes are on the crystal's structure and ground state.", "In r²SCAN+rVV10, a gap as narrow as this crystal's is often half the real one, or less."]}, "run_times": {"this_property": ["r²SCAN DFPT Raman tensors and χ⁽²⁾ with their ground state, 2 runs (8 atoms): 45 min (5×5×5 k-mesh, 1,200-point k-mesh for the field's response in a reduced basis) and 48 min (4×4×4 k-mesh, 288-point k-mesh for the field's response in a reduced basis) on 16 vCPUs."]}}